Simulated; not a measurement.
{"formula": "Ba5RhIn", "space_group": "C2/c", "property": "orbital make-up of the electronic states", "method": {"name": "r²SCAN, with Löwdin's projections of the states", "program": "our DFT code", "known_error": "In our tests on 61 crystals, our DFT code and VASP agreed within 0.05 eV on a centre and 1 point on a share nine times in ten, but another choice of orbitals often changes a share by 10 to 60% of itself, and typically moves a centre by 0.1 eV, or by 0.3 for an early metal's d and 0.7 for a metal's p."}, "notes": ["Our DFT code projects the states on free atoms' orbitals, made orthogonal by Löwdin's method, and our own script averages over energy, so counts and shares are approximate.", "The remaining notes are on the crystal's structure and ground state.", "r²SCAN can give a metal moments that are too large, or that the real one lacks, and can choose the wrong order."], "caution": "Some of these results are doubtful; see the notes after them.", "structure": {"cell": {"a": 9.674, "b": 13.447, "c": 10.798, "beta": 105.95}, "sites": [["Ba", "4e", 0, 0.1002, 0.25], ["Ba", "8f", 0.1283, 0.1908, 0.6177], ["Ba", "8f", 0.1831, 0.4299, 0.9687], ["Rh", "4a", 0, 0, 0], ["In", "4e", 0, 0.3722, 0.25]], "relaxed_in": "r²SCAN", "starting_structure": "a calculated one from the Alexandria database"}, "values": {"filled_shells": null, "shares_at_the_fermi_level_percent": null}, "ground_state": {"method": "r²SCAN", "program": "our DFT code", "energy_above_hull_meV_per_atom": 51, "magnetic_order": "antiferromagnetic"}, "notes_on_the_results": {"notes": ["A run for this analysis departs from the ground state's: a moment differs by 0.24 μB. So one of the two isn't converged, or they are in different states. For that reason its figures, which follow, don't count as the crystal's values. Filled states per atom, of the shells that this analysis covers, with their centre, and in brackets their mean energies around the 10% and the 90% mark: Ba 5p, 6.0 electrons at −14.37 eV (−14.67 to −13.97); Rh 4d, 9.1 electrons at −2.01 eV (−2.22 to −1.71); In 5s, 1.7 electrons at −4.96 eV (−5.08 to −3.80); In 5p, 3.2 electrons at −0.76 eV (−2.54 to −0.20). Energies are from the Fermi level, and states are counted down to −12 eV, or −17 for Ba 5p, In 5s and In 5p. A shell may have gaps between its marks, and a little weight in a distant band can pull either one far out.", "A run for this analysis departs from the ground state's: a moment differs by 0.24 μB. So one of the two isn't converged, or they are in different states. For that reason its figures, which follow, don't count as the crystal's values. States at the Fermi level, per eV and per atom of each element: Ba 5d 0.644, Rh 4d 0.083, In 5s 0.036 and In 5p 0.764. So the states there are 63% Ba 5d, 2% Rh 4d, 1% In 5s, 15% In 5p and 20% in other orbitals. The d shell of Ba is wide enough to take in part of its neighbours' states, so its share can be too high. All the states, of both spins, per eV and atom: 0.733 at the Fermi level. Below it they average 0.829 over 0.3 eV and 0.811 over 1.5 eV, and above it 1.045 and 1.219. Within 1.5 eV of the Fermi level, and averaged over about 0.1 eV, that density is highest (1.50) at the upper end of that range. It is lowest (0.30) at the lower end of that range."]}, "run_times": {"this_property": ["Our DFT code, r²SCAN single point with density of states, 8 runs (28 atoms, 245-point k-mesh for the density of states, spin-polarised): from 6.7 min (48 k-points) to 54 min (144 k-points) on 16 vCPUs, summing to 4.0 h.", "Of these, the runs added for the analysis of the shells (methods run: r²SCAN) used 32 vCPU-hours.", "Of these, the runs added for the analysis of the Fermi level (methods run: r²SCAN) used 32 vCPU-hours.", "A calculation may also rest on runs that weren't added for it."]}}